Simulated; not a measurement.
{"formula": "CaAl4O7", "space_group": "C2/c", "property": "vacancy", "of": {"defect": "Al vacancy", "site": ["Al", "8f", 0.1204, 0.4405, 0.7442], "charge": 0}, "method": {"name": "r²SCAN supercell, relaxed in a fixed cell", "program": "dft", "known_error": "In 25 pure metals the vacancy's energy was 0.3 eV from the measured one on average and up to 1.1 eV off, and five vacancies other than O's in compounds with a gap were 0.2 to 1.1 eV too low; no alloy or metallic compound was checked, and of magnetic compounds only two oxides, whose O vacancies were 0.3 and 0.9 eV too high."}, "notes": ["It is in a supercell of 96 atoms that repeats every 10.4 Å.", "In the compound the chemical potential of Al is at most its element's, and wherever it is lower, the vacancy costs less by as much.", "Only the neutral defect was calculated, though in a crystal with a gap a charged one may cost less.", "An element's sites are numbered in the order in which the structure lists them.", "The remaining notes are on the crystal's structure and ground state.", "The gap in r²SCAN is typically 20 to 30% too narrow, by our tests."], "caution": "Some of these results are doubtful; see the notes after them.", "values": {"formation_energy_with_its_atom_put_in_its_element_eV": 12.6, "the_same_with_no_atom_moved_eV": 14.11, "element_as": "fcc Al (space group Fm-3m)", "change_of_net_moment_muB": 1.0}, "structure": {"cell": {"a": 12.855, "b": 8.876, "c": 5.449, "beta": 106.51}, "sites": [["Ca", "4e", 0, 0.1937, 0.25], ["Al", "8f", 0.1204, 0.4405, 0.7442], ["Al", "8f", 0.1632, 0.0861, 0.8038], ["O", "4e", 0, 0.4681, 0.25], ["O", "8f", 0.1152, 0.0532, 0.0689], ["O", "8f", 0.1185, 0.2549, 0.6489], ["O", "8f", 0.1929, 0.4436, 0.0808]], "relaxed_in": "r²SCAN", "starting_structure": "a measured one from the Crystallography Open Database"}, "ground_state": {"method": "r²SCAN", "program": "dft", "energy_above_hull_meV_per_atom": 3, "magnetic_order": "none"}, "notes_on_the_results": {"notes": ["Of the sites that DFT relaxed, the cheapest is Al1.", "Relaxing moves the nearest atoms: 4 O by between 0.43 Å inwards and 0.27 Å outwards. That counts only the distance from the site, and the whole move is up to 1.18 Å. The distances that shorten by 0.4 Å or more, to under 3.6 Å, are 1 Al–O from 2.71 to 1.94 Å, 1 O–O from 2.82 to 1.50 Å, 1 Al–O from 3.74 to 2.67 Å, 1 Ca–O from 4.02 to 3.51 Å, 1 Al–O from 3.49 to 2.84 Å, 1 Al–O from 3.49 to 2.99 Å and 6 more, which may include new bonds. One further O atom moves by 0.6 Å.", "The crystal's gap in r²SCAN is 4.77 eV, and the vacancy leaves 1.0 empty states in it, about 1.0 eV above the valence band, and 2.0 empty states in it, about 4.2 eV above the valence band. Its filled levels lie up to about 0.3 eV above the valence band.", "Many real oxides, nitrides and halides trap a hole on one or two anions beside a cation's vacancy, and a functional without exact exchange tends to spread it. So such a vacancy's empty levels may lie much deeper in the gap, and nothing here shows that it is a shallow acceptor.", "A learned potential (PET-OMat) gave DFT its first guess. It also pushed the atoms around this vacancy to look for other minima, and the lowest that it reached in that way led DFT to the form that counts. Such a search can miss a still lower one. Four further starting structures for DFT, on one of the sites, had a new bond between two of the vacancy's anions. Those gave no clearly lower form. Also relaxed: Al1 from its first guess, 0.28 eV higher (its largest move is O's 0.93 Å and its shortest new contact is O–O at 1.52 Å); Al1 from a starting structure with bonded anions, 0.62 eV higher (its largest move is O's 1.08 Å and its shortest new contact is O–O at 1.33 Å); Al1 from a starting structure with bonded anions, 1.02 eV higher (its largest move is O's 3.00 Å, its shortest new contact is O–O at 1.43 Å and its highest filled level lies about 0.5 eV above the valence band); Al1 from a starting structure with bonded anions, 1.05 eV higher. A further site was relaxed only with that potential, which can't rule out Al2."]}, "run_times": {"this_property": ["The learned potential PET-OMat, relaxations of a supercell with a vacancy (95 atoms, 2 defect positions): 66 s on 16 vCPUs (Intel Xeon).", "r²SCAN relaxation in a fixed cell, 15 runs (8 k-points): from 40 s (96 atoms, 7 steps) to 3.4 min (95 atoms, spin-polarised, 17 steps) on 16 vCPUs (AMD EPYC), summing to 26 min.", "r²SCAN single point, 14 runs (95 atoms, spin-polarised): from 40 s (8 k-points) to 1.8 min (18 k-points) on 16 vCPUs (AMD EPYC), summing to 14 min.", "r²SCAN single point, 2 runs (24 atoms): 13 s (72 k-points) and 14 s (32 k-points) on 4 vCPUs (AMD EPYC).", "Together these used 11 vCPU-hours.", "Its runs, timed or not, include those on the perfect crystal, but not any shared ones behind its element's energy."]}}